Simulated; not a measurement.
{"series": "GaN with n Lu on cation sites, in a cell of 48 formula units, as a film at 0% strain", "what_changes": "the number n", "about": "These values are gathered from the members' own records, and the series may have further members that aren't given here. A pair of members is compared in the methods that have both. The methods disagree on it if two put it in opposite orders, each by more than any stated margin, and it's otherwise too close to tell if one is within that margin. Signs are counted likewise. A percentage is null where the mean size is within the margin. Agreement between methods doesn't show that they're right.", "quantities": [{"quantity": "the wurtzite phase's gap, in eV", "methods_and_checks": ["DFT, from structures that the learned potential PET-MAD proposed. Each semilocal functional has its own relaxations, and any other method is a single point on those of r²SCAN+rVV10. A film is a bulk cell, strained from its own composition's stress-free wurtzite phase. The gap counts a defect's level. The nearest checks against measurements follow. The HSE06 gap, against AlScN, AlBN, AlYN and ZnMgO films: 12% off on 13 values (mark 10%); the changes are 39% off; 7 of 8 go the right way. This missed our marks."], "members": [{"member": "n = 0 (Ga48N48)", "r²SCAN+rVV10": 2.37, "r²SCAN": 2.36, "PBEsol": 1.89, "LDA": 2.13, "HSE06": 3.26, "G₀W₀@r²SCAN": 3.6}, {"member": "n = 4 (Ga44Lu4N48)", "r²SCAN+rVV10": 2.41, "r²SCAN": 2.4, "PBEsol": 1.95, "LDA": 2.19, "HSE06": 3.27}, {"member": "n = 8 (Ga40Lu8N48)", "r²SCAN+rVV10": 2.42, "r²SCAN": 2.42, "PBEsol": 1.98, "LDA": 2.21, "HSE06": 3.26}, {"member": "n = 16 (Ga32Lu16N48)", "r²SCAN+rVV10": 2.42, "r²SCAN": 2.42, "PBEsol": 1.99, "LDA": 2.2, "HSE06": 3.22}], "agreement": {"margin": 0.03, "all methods": {"on_each_member's_sign": {"agree": 4, "disagree": 0}, "on_each_pair's_order": {"agree": 0, "disagree": 2, "too_close_to_tell": 4}}, "r²SCAN against r²SCAN+rVV10": {"on_each_member's_sign": {"agree": 4, "disagree": 0}, "on_each_pair's_order": {"agree": 3, "disagree": 0, "too_close_to_tell": 3}, "mean_difference": -0.005, "mean_absolute_difference_as_percent_of_the_mean_size": 0.2, "mean_absolute_difference_in_changes_between_members_as_percent_of_their_mean_size": null}, "PBEsol against r²SCAN+rVV10": {"on_each_member's_sign": {"agree": 4, "disagree": 0}, "on_each_pair's_order": {"agree": 3, "disagree": 0, "too_close_to_tell": 3}, "mean_difference": -0.453, "mean_absolute_difference_as_percent_of_the_mean_size": 18.8, "mean_absolute_difference_in_changes_between_members_as_percent_of_their_mean_size": null}, "LDA against r²SCAN+rVV10": {"on_each_member's_sign": {"agree": 4, "disagree": 0}, "on_each_pair's_order": {"agree": 3, "disagree": 0, "too_close_to_tell": 3}, "mean_difference": -0.223, "mean_absolute_difference_as_percent_of_the_mean_size": 9.3, "mean_absolute_difference_in_changes_between_members_as_percent_of_their_mean_size": null}, "HSE06 against r²SCAN+rVV10": {"on_each_member's_sign": {"agree": 4, "disagree": 0}, "on_each_pair's_order": {"agree": 0, "disagree": 1, "too_close_to_tell": 5}, "mean_difference": 0.847, "mean_absolute_difference_as_percent_of_the_mean_size": 35.2, "mean_absolute_difference_in_changes_between_members_as_percent_of_their_mean_size": null}}}, {"quantity": "the barrier to uniform reversal by the layered hexagonal structure, in meV per formula unit", "methods_and_checks": ["DFT, from structures that the learned potential PET-MAD proposed. Each semilocal functional has its own relaxations, and any other method is a single point on those of r²SCAN+rVV10. A film is a bulk cell, strained from its own composition's stress-free wurtzite phase. A barrier is its top over the starting state, so it leaves out the larger climb from any lower structure on the way. Barriers have no measured values. The nearest checks against measurements follow, for r²SCAN+rVV10. The steepest slope of a uniform reversal's energy against its polarisation, in stress-free cells, against alloy films' coercive fields: 4.0 times as large on 9 values (mark 50%). This missed our marks. In clamped AlScN it's 6 times. Films switch by nuclei and moving walls. That slope's relative changes, against those of coercive fields: the changes are 39% off; 12 of 14 go the right way. This met our marks."], "members": [{"member": "n = 0 (Ga48N48)", "r²SCAN+rVV10": 586.3, "r²SCAN": 577.3, "PBEsol": 559.0, "LDA": 587.4, "HSE06": 584.1, "RPA@r²SCAN": 597.7}, {"member": "n = 4 (Ga44Lu4N48)", "r²SCAN+rVV10": 515.0, "r²SCAN": 507.6, "PBEsol": 489.3, "LDA": 514.3, "HSE06": 516.7}, {"member": "n = 8 (Ga40Lu8N48)", "r²SCAN+rVV10": 455.3, "r²SCAN": 450.5, "PBEsol": 431.3, "LDA": 452.6, "HSE06": 462.5}, {"member": "n = 16 (Ga32Lu16N48)", "r²SCAN+rVV10": 342.3, "r²SCAN": 342.1, "PBEsol": 323.5, "LDA": 338.0, "HSE06": 358.5}], "agreement": {"margin": 2.0, "all methods": {"on_each_member's_sign": {"agree": 4, "disagree": 0}, "on_each_pair's_order": {"agree": 6, "disagree": 0}}, "r²SCAN against r²SCAN+rVV10": {"on_each_member's_sign": {"agree": 4, "disagree": 0}, "on_each_pair's_order": {"agree": 6, "disagree": 0}, "mean_difference": -5.35, "mean_absolute_difference_as_percent_of_the_mean_size": 1.1, "mean_absolute_difference_in_changes_between_members_as_percent_of_their_mean_size": 3.7}, "PBEsol against r²SCAN+rVV10": {"on_each_member's_sign": {"agree": 4, "disagree": 0}, "on_each_pair's_order": {"agree": 6, "disagree": 0}, "mean_difference": -23.9, "mean_absolute_difference_as_percent_of_the_mean_size": 5.0, "mean_absolute_difference_in_changes_between_members_as_percent_of_their_mean_size": 3.4}, "LDA against r²SCAN+rVV10": {"on_each_member's_sign": {"agree": 4, "disagree": 0}, "on_each_pair's_order": {"agree": 6, "disagree": 0}, "mean_difference": -1.65, "mean_absolute_difference_as_percent_of_the_mean_size": 0.5, "mean_absolute_difference_in_changes_between_members_as_percent_of_their_mean_size": 2.3}, "HSE06 against r²SCAN+rVV10": {"on_each_member's_sign": {"agree": 4, "disagree": 0}, "on_each_pair's_order": {"agree": 6, "disagree": 0}, "mean_difference": 5.73, "mean_absolute_difference_as_percent_of_the_mean_size": 1.4, "mean_absolute_difference_in_changes_between_members_as_percent_of_their_mean_size": 7.7}}}, {"quantity": "the barrier on the lowest free path found, in meV per formula unit", "methods_and_checks": ["DFT, from structures that the learned potential PET-MAD proposed. Each semilocal functional has its own relaxations, and any other method is a single point on those of r²SCAN+rVV10. A film is a bulk cell, strained from its own composition's stress-free wurtzite phase. A barrier is its top over the starting state, so it leaves out the larger climb from any lower structure on the way. On a free path the rows of atoms needn't reverse in step, so its barrier depends on the cell's size. The main method is r²SCAN+rVV10. The other methods have only the saddle that is highest in the main one. Barriers have no measured values. The nearest checks against measurements follow, for r²SCAN+rVV10. The steepest slope of a uniform reversal's energy against its polarisation, in stress-free cells, against alloy films' coercive fields: 4.0 times as large on 9 values (mark 50%). This missed our marks. In clamped AlScN it's 6 times. Films switch by nuclei and moving walls. That slope's relative changes, against those of coercive fields: the changes are 39% off; 12 of 14 go the right way. This met our marks."], "members": [{"member": "n = 0 (Ga48N48)", "r²SCAN+rVV10": 128.0, "r²SCAN": 121.4, "PBEsol": 120.1, "LDA": 128.4, "HSE06": 119.5}, {"member": "n = 4 (Ga44Lu4N48)", "r²SCAN+rVV10": 107.6, "r²SCAN": 101.4, "PBEsol": 101.0, "LDA": 108.2, "HSE06": 98.3}, {"member": "n = 8 (Ga40Lu8N48)", "r²SCAN+rVV10": 101.7, "r²SCAN": 96.3, "PBEsol": 95.2, "LDA": 101.7, "HSE06": 94.0}, {"member": "n = 16 (Ga32Lu16N48)", "r²SCAN+rVV10": 74.0, "r²SCAN": 68.8, "PBEsol": 69.8, "LDA": 75.3, "HSE06": 63.4}], "agreement": {"margin": 2.0, "all methods": {"on_each_member's_sign": {"agree": 4, "disagree": 0}, "on_each_pair's_order": {"agree": 6, "disagree": 0}}, "r²SCAN against r²SCAN+rVV10": {"on_each_member's_sign": {"agree": 4, "disagree": 0}, "on_each_pair's_order": {"agree": 6, "disagree": 0}, "mean_difference": -5.85, "mean_absolute_difference_as_percent_of_the_mean_size": 5.7, "mean_absolute_difference_in_changes_between_members_as_percent_of_their_mean_size": 3.0}, "PBEsol against r²SCAN+rVV10": {"on_each_member's_sign": {"agree": 4, "disagree": 0}, "on_each_pair's_order": {"agree": 6, "disagree": 0}, "mean_difference": -6.3, "mean_absolute_difference_as_percent_of_the_mean_size": 6.1, "mean_absolute_difference_in_changes_between_members_as_percent_of_their_mean_size": 6.7}, "LDA against r²SCAN+rVV10": {"on_each_member's_sign": {"agree": 4, "disagree": 0}, "on_each_pair's_order": {"agree": 6, "disagree": 0}, "mean_difference": 0.575, "mean_absolute_difference_as_percent_of_the_mean_size": 0.6, "mean_absolute_difference_in_changes_between_members_as_percent_of_their_mean_size": 2.4}, "HSE06 against r²SCAN+rVV10": {"on_each_member's_sign": {"agree": 4, "disagree": 0}, "on_each_pair's_order": {"agree": 6, "disagree": 0}, "mean_difference": -9.03, "mean_absolute_difference_as_percent_of_the_mean_size": 8.8, "mean_absolute_difference_in_changes_between_members_as_percent_of_their_mean_size": 5.7}}}, {"quantity": "the polarisation that reverses by the layered hexagonal structure, in μC/cm²", "methods_and_checks": ["DFT, from structures that the learned potential PET-MAD proposed. Each semilocal functional has its own relaxations, and any other method is a single point on those of r²SCAN+rVV10. A film is a bulk cell, strained from its own composition's stress-free wurtzite phase. The nearest checks against measurements follow, for r²SCAN+rVV10. The polarisation, against the remanent one of AlScN, AlBN, AlYN, AlGdN, GaScN and ZnMgO films: 7% off on 15 values (mark 10%); the changes are 37% off; 6 of 6 go the right way. This met our marks."], "members": [{"member": "n = 0 (Ga48N48)", "r²SCAN+rVV10": 134.2, "r²SCAN": 133.6, "PBEsol": 133.6, "LDA": 136.6}, {"member": "n = 4 (Ga44Lu4N48)", "r²SCAN+rVV10": 128.7, "r²SCAN": 128.2, "PBEsol": 128.5, "LDA": 131.2}, {"member": "n = 8 (Ga40Lu8N48)", "r²SCAN+rVV10": 123.2, "r²SCAN": 122.8, "PBEsol": 123.2, "LDA": 125.6}, {"member": "n = 16 (Ga32Lu16N48)", "r²SCAN+rVV10": 111.5, "r²SCAN": 111.4, "PBEsol": 111.7, "LDA": 113.8}], "agreement": {"margin": 0.3, "all methods": {"on_each_member's_sign": {"agree": 4, "disagree": 0}, "on_each_pair's_order": {"agree": 6, "disagree": 0}}, "r²SCAN against r²SCAN+rVV10": {"on_each_member's_sign": {"agree": 4, "disagree": 0}, "on_each_pair's_order": {"agree": 6, "disagree": 0}, "mean_difference": -0.4, "mean_absolute_difference_as_percent_of_the_mean_size": 0.3, "mean_absolute_difference_in_changes_between_members_as_percent_of_their_mean_size": 2.2}, "PBEsol against r²SCAN+rVV10": {"on_each_member's_sign": {"agree": 4, "disagree": 0}, "on_each_pair's_order": {"agree": 6, "disagree": 0}, "mean_difference": -0.15, "mean_absolute_difference_as_percent_of_the_mean_size": 0.2, "mean_absolute_difference_in_changes_between_members_as_percent_of_their_mean_size": 3.5}, "LDA against r²SCAN+rVV10": {"on_each_member's_sign": {"agree": 4, "disagree": 0}, "on_each_pair's_order": {"agree": 6, "disagree": 0}, "mean_difference": 2.4, "mean_absolute_difference_as_percent_of_the_mean_size": 1.9, "mean_absolute_difference_in_changes_between_members_as_percent_of_their_mean_size": 0.8}}}]}